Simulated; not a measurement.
{"formula": "Sr2MgIr2Ga", "space_group": "Ibam", "property": "Mössbauer parameters", "of": {"nucleus": "193Ir"}, "method": {"name": "r²SCAN", "program": "dft", "known_error": "These runs use's own PAW data, which differ from the ground state's."}, "notes": ["Spin–orbit coupling is left out, which can move the gradients at and beside Ir. In our tests it moved some heavy elements' by next to nothing, and Bi's in Bi₂Se₃ by over half.", "Where the asymmetry is near 1, the signs and Vzz's axis say little."], "structure": {"cell": {"a": 6.099, "b": 14.653, "c": 6.186}, "sites": [["Sr", "8j", 0.2494, 0.328, 0], ["Mg", "4a", 0, 0, 0.25], ["Ir", "8j", 0.2299, 0.5976, 0], ["Ga", "4b", 0.5, 0, 0.25]], "relaxed_in": "r²SCAN", "starting_structure": "a calculated one from the Alexandria database"}, "values": {"sites": {"Ir": {"isomer_shift_mm_per_s": 1.47, "quadrupole_splitting_mm_per_s": -0.79, "Vzz_1e21_V_per_m2": -4.49, "asymmetry": 0.96, "Vzz_axis": "at 38° to its shortest bond (to Ga)"}}}, "ground_state": {"method": "r²SCAN", "program": "dft", "energy_above_hull_meV_per_atom": 51, "magnetic_order": "none"}, "notes_on_the_results": {"notes": ["The parameters are for atoms at rest. Velocities are for the γ ray of 73 keV. The splitting has the sign of eQVzz, for the ground level's tabulated quadrupole moment Q of +751 mb (Stone, IAEA, INDC(NDS)-0833, 2021).", "By Löwdin's projections in the DFT code, Ir's d orbitals hold 8.43 electrons, and dxy + dx²−y² − (dxz + dyz)/2 − dz² is +0.09, with z along the axis of Vzz. These counts move charge from anions to cations, so they compare only between sites with like neighbours, and to about 0.03 electron. A positive imbalance makes Vzz more positive, but uneven p orbitals, which aren't counted, often outweigh it.", "The isomer shift is against Ir metal, from the density at the nucleus by a straight line that is fitted to the measured shifts of 7 sites. So few sites make the known error itself unsure, and five of them are complex ions, which we calculated in salts of our own choice."]}, "run_times": {"this_property": ["r²SCAN single point with electric field gradients (12 atoms, 864 k-points): 2.6 min on 4 vCPUs (Intel Xeon).", "r²SCAN single point with electric field gradients on a coarser k-mesh as a check (12 atoms, 320 k-points): 28 s on 4 vCPUs (Intel Xeon).", "r²SCAN single point (12 atoms, 320 k-points): 17 s on 16 vCPUs (AMD EPYC).", "Together these used 17 vCPU-minutes."]}}